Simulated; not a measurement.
{"formula": "Cu3Au", "space_group": "Pm-3m", "property": "the elastic constants, and the bulk, shear and Young's moduli", "method": {"name": "small strains, starting from the crystal as relaxed in revPBE+D3", "program": "our DFT code", "run_in": "revPBE+D3", "as_run": ["Our DFT code strained the relaxed crystal, in revPBE+D3."], "in_general": "The cell is strained slightly along each independent direction, its atoms are relaxed, and the elastic constants are read from the stresses, in the ground state's own method and magnetic order. The moduli are Hill's means for a dense polycrystal at 0 K. They say how a perfect crystal gives at first, and nothing of when it yields or breaks. Our DFT code, VASP or ABINIT gives the forces and stresses, and our own scripts fit the constants to them. Outside our DFT code they also relax the atoms, and they correct VASP's stress for its cutoff.", "caveats": ["It also exists as a random alloy. This is the ordered form, which has the same cubic axes."]}, "notes": ["Our DFT code strained the relaxed crystal, in revPBE+D3."], "structure": {"cell": {"a": 3.689}, "sites": [["Cu", "3c", 0, 0.5, 0.5], ["Au", "1a", 0, 0, 0]], "relaxed_in": "revPBE+D3", "starting_structure": "a measured one from the Crystallography Open Database"}, "values": {"bulk_modulus_in_GPa": 178, "shear_modulus_in_GPa": 66, "Young's_modulus_in_GPa": 175}, "notes_on_the_results": {"notes": ["Elastic constants in GPa (atoms relaxed under strains of about 2%): C₁₁ = 227, C₁₂ = 153, C₄₄ = 95.8.", "A polycrystal, by Hill's mean: bulk modulus 178 GPa, shear modulus 65.5 GPa, Young's modulus 175 GPa, Poisson's ratio 0.34."]}, "run_times": {"this_calculation": ["Our DFT code, revPBE+D3 relaxation in a fixed cell for the elastic constants, 2 runs (4 atoms, 20×20×20 k-mesh, 1 step): 10 s each on 16 vCPUs (AMD EPYC)."]}}